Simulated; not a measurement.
{"property": "formation energy and charge levels of a defect in a 2D semiconductor or insulator", "host": "monolayer GaTe (GaSe type)", "formula": "GaTe", "defect": "an adatom of O", "symbol": "O_ad", "series": ["Adatoms on monolayer GaTe, with what is put in changing", "Monolayers with O as an adatom, with the host changing"], "method": "Plane-wave PAW DFT in our DFT code, on a free-standing monolayer that repeats only in its plane, with no symmetry and no vibrations. r²SCAN+rVV10 made 97 rough relaxations in a cell of 36 sites at one k-point, from different sites, remade bonds, random moves and net spins, and from the lowest neutral shapes among 120 relaxations in the learned potential PET-MAD and in another. r²SCAN+rVV10 relaxed the lowest few at each charge in the main cell of 144 sites at Γ, and HSE06, which has no dispersion here, relaxed the lowest few of those, and each charge's shape at the next. r²SCAN+rVV10 also tried HSE06's lowest. rev-vdW-DF2 relaxed only r²SCAN+rVV10's lowest, or failing that HSE06's. Each of these three functionals has its own lattice, which is held. Forces were brought under 0.025 eV/Å. The charges from −2 to +2 were tried. The screened hybrid is a single point on HSE06's structure. It is r²SCAN with a share of exact exchange that follows the sheet's calculated screening, from 11% at short range to 100% at long range. Spin–orbit coupling is only in the values that name it, which are single points with any moment along the normal. Each listed charge's lowest state in the main cell was tested by our DFT code's search for lower electronic states. A charged cell is corrected to a lone defect by our own form of the dielectric-slab correction (after Komsa and others, Phys. Rev. X 4, 031044), with r²SCAN+rVV10's static polarisabilities and the far atoms' potentials.", "lab_check_and_known_error": "This kind missed its lab check for levels, sites and ionisation energies, and passed it for the type of doping. The levels were measured by tunnelling in Mo and W dichalcogenides on substrates, while these sheets are free, and are themselves uncertain by 0.1 to 0.35 eV. With spin–orbit shifts added, HSE06's one-electron levels missed 21 measured depths by 0.30 eV on average (14% of the gap, against a mark of 10%), mostly by being shallower, and ordered 87% of clearly different pairs rightly. Its charge transition levels missed 12 by 0.29 eV (15%), the screened hybrid's by 0.27 (14%), and both ordered only 55% rightly. HSE06 had the measured type of doping in 24 of 26 cases, and the site, shape or spin in 10 of 14, some of them measured on thicker crystals, and two hosts' ionisation energies missed by 3% on average. Before doubtful measurements were set aside those were 25 of 29, 10 of 15 and, for three hosts, 6%. No formation energy was checked against a measurement. In r²SCAN+rVV10, and mostly in Mo and W dichalcogenides, a cell about twice as large moved formation energies and levels by 0.02 eV on average (under 1% of the mean energy or gap), though a shallow carrier's can move by 0.2. In that functional VASP repeated 49 formation energies to 0.02 eV on average (0.7% of their mean size), and 99 levels to under 0.01 eV (0.3% of the gap). In 59 cases from across this kind, a search with three times the starts found an HSE06 state that was over 0.1 eV lower (4% of a typical gap) at 10 of 195 charges, by up to 0.85 eV, though at none in a Mo or W dichalcogenide.", "definitions": "A defect counts as named while its guests stay near their sites and no other atom leaves its own by most of a bond. Other defects of the same atoms, such as swaps, weren't searched in full. Charge transition levels are thermodynamic, between the lowest shapes and spins found at each charge, and include the weakly screened energy of charging a sheet in vacuum. Of the band gaps, only the screened hybrid's and G₀W₀'s have that energy too, so a level just beyond another method's edge (a negative depth) can be inside a free sheet's gap. The screened hybrid's depths can be a few tenths of an eV too large, as its gap is mostly wider than G₀W₀'s and lacks spin–orbit coupling. A substrate or a dielectric would narrow the gap, and make donors and acceptors shallower. A carrier spreads over the cell if its mean weight on the outer half of the atoms is over 60% of that on all. A charge that is only such a carrier isn't counted, and a method that doesn't hold a charge has no value for its levels. A defect that is positive at mid-gap acts as a donor, and one that is negative as an acceptor, while a neutral one may still be a deep trap. There two charges are given where a level lies within 0.1 eV, and a neutral defect's spread carrier counts as given up. The screening length is 2π times the in-plane polarisability. One-electron levels are Kohn–Sham eigenvalues above that method's valence band, aligned by the far atoms with no charge correction. They're among the ten bands on either side of the last filled one, less those that spread over the cell. Without spin or spin–orbit coupling each holds two electrons. HSE06's solid reservoirs have r²SCAN+rVV10's cells, which are scaled to its own minimum unless they hold layers, chains or molecules. In a limit that is rich in one of the host's elements, the monolayer sets the other's, and no further compound is considered. A method in which the monolayer is unstable against its elements has no such limits. Heights count from the bent sheet, and nearest atoms are in Å from the defect's middle, with z along the normal. Moments are Hirshfeld's. A small v is a vacancy.", "notes": ["In HSE06 and r²SCAN+rVV10 neutral O_ad is metastable, since the same atoms are lower as another defect, which is described at the end. No barrier between them was calculated, and no other neutral value is of that form.", "At the charge +2, HSE06 didn't hold a further hole at the defect.", "In r²SCAN+rVV10 the level to the charge -1 lies well inside the conduction band, and isn't listed.", "In r²SCAN+rVV10 the level to the charge -2 lies well inside the conduction band, and isn't listed.", "In the screened hybrid the charge +1 isn't listed as stable, since it's the lowest only at Fermi levels where the perfect sheet itself traps carriers, or within 0.05 eV of those."], "host_values": {"lattice_constants_Å": {"HSE06": [4.091], "r²SCAN+rVV10": [4.064], "rev-vdW-DF2": [4.107]}, "bonds_in_HSE06_Å": {"Ga–Ga": [2.45], "Ga–Te": [2.67]}, "band_gap_eV": {"HSE06": 2.17, "screened hybrid": 2.83, "r²SCAN+rVV10": 1.85, "rev-vdW-DF2": 1.45, "r²SCAN+rVV10 with spin–orbit coupling": 1.71, "G₀W₀ from r²SCAN, on HSE06's structure": 2.87}, "valence_band_from_the_vacuum_eV": {"HSE06": -5.73, "screened hybrid": -6.09, "r²SCAN+rVV10": -5.54, "rev-vdW-DF2": -5.5, "r²SCAN+rVV10 with spin–orbit coupling": -5.41}, "static_screening_length_in_r²SCAN+rVV10_Å": 44.5, "carriers_trapped_by_the_perfect_sheet": {"about": "In the same cells and methods, the sheet with no defect was searched for a pair of holes or of electrons that traps itself, from joined atoms and broken bonds, and in HSE06 for a single carrier, from a few distortions. A positive depth means that they are lower trapped than in the band, and a negative one that the state is metastable. No barrier to trapping was calculated, and none of this was checked against a measurement.", "states": [{"carriers": "a hole", "structure_in_HSE06": "No bond is made or broken. The largest moment is 0.07 μB, on Te.", "transition": "(+1/0)", "above_the_valence_band_eV": {"HSE06": -0.29, "screened hybrid": 0.07}}]}, "formation_energy_eV_per_formula_unit": {"HSE06": -0.93, "r²SCAN+rVV10": -0.72, "rev-vdW-DF2": -0.58}}, "formation_energy_when_neutral_eV": {"caution": "Some of these results are doubtful; see the notes after them.", "from O₂ gas": {"HSE06": -0.54, "r²SCAN+rVV10": -0.72, "rev-vdW-DF2": -0.82}, "notes_on_the_results": {"caution": ["At the charge 0 the same atoms were 1.6 eV lower as another defect, in HSE06, which isn't counted."]}}, "energy_released_as_the_free_neutral_atom_joins_the_sheet_eV": {"HSE06": 3.26, "r²SCAN+rVV10": 3.55, "rev-vdW-DF2": 3.9}, "charge_with_the_Fermi_level_at_mid_gap": {"HSE06": "0", "screened hybrid": "0", "r²SCAN+rVV10": "0", "rev-vdW-DF2": "0"}, "charges_stable_within_the_gap": {"HSE06": [0], "screened hybrid": [0]}, "charge_transition_levels": [{"transition": "(+1/0)", "caution": "Some of these results are doubtful; see the notes after them.", "from_the_vacuum_eV": {"HSE06": -6.01, "screened hybrid": -6.01}, "above_the_valence_band_eV": {"HSE06": -0.28, "screened hybrid": 0.08}, "below_the_conduction_band_eV": {"HSE06": 2.45, "screened hybrid": 2.76}, "notes_on_the_results": {"caution": ["The defect overlaps its images, so this value depends on the cell's size. In HSE06 and the screened hybrid the perfect sheet's own level for trapped holes is deeper than this one or within 0.2 eV of it, so in this step the defect holds them little better, if at all. At the charge 0 the same atoms were 1.6 eV lower as another defect, in HSE06, which isn't counted."]}}], "agreement_of_the_methods": "HSE06, r²SCAN+rVV10 and rev-vdW-DF2 agree on the sign of the formation energy from the elements, and span 0.28 eV, or 34% of the largest. HSE06, screened hybrid, r²SCAN+rVV10 and rev-vdW-DF2 agree on its charge at mid-gap. From the vacuum, the 2 functionals' (+1/0) levels span 0.00 eV, or 0% of HSE06's gap.", "states": [{"charge": 1, "method": "HSE06", "net_spin_μB": 1, "structure": "One O lies 0.18 Å beyond the sheet's outer plane of atoms, bridging two atoms, with 1 Ga at 1.84 Å and 1 Te at 1.91 Å. Of the host's atoms, these have drawn apart: Ga–Te from 2.67 to 3.47 Å.", "largest_moments_μB": ["Te 0.07", "Te 0.07", "Te 0.06", "Te 0.06"], "Bader_charges_e": ["O -1.24"], "one_electron_levels_in_the_gap_eV": {"HSE06": ["0.13: down, empty, 63% on Te, 36% on Ga"]}, "charge_correction_eV": 0.65, "nearest_atoms": ["O 0.00 0.00 2.76", "Ga -1.04 0.78 1.45", "Te 1.73 -0.79 2.84", "Te -3.13 -0.44 2.57", "Te -0.97 3.19 2.58", "Ga 1.32 -2.94 1.31", "Ga 3.32 0.68 1.29", "Ga -0.86 0.70 -1.01", "Te -0.84 -3.98 2.52"], "next_states_found": [{"higher_by_eV": {"HSE06": 1.27}, "net_spin_μB": 1, "structure": "One O lies 1.41 Å beyond the sheet's outer plane of atoms, in line with a site of Te along the normal, with 1 Te at 1.84 Å."}]}, {"charge": 0, "method": "HSE06", "net_spin_μB": 0, "structure": "One O lies 0.21 Å beyond the sheet's outer plane of atoms, bridging two atoms, with 1 Ga at 1.84 Å and 1 Te at 1.91 Å. Of the host's atoms, these have drawn apart: Ga–Te from 2.67 to 3.47 Å.", "Bader_charges_e": ["O -1.24"], "one_electron_levels_in_the_gap_eV": {"HSE06": [], "r²SCAN+rVV10 with spin–orbit coupling": []}, "nearest_atoms": ["O 0.00 0.00 2.78", "Ga -1.13 0.62 1.46", "Te 1.63 -0.99 2.82", "Te -1.08 3.04 2.57", "Te -3.20 -0.64 2.57", "Ga 3.25 0.49 1.29", "Ga 1.15 -3.12 1.29", "Ga -0.96 0.52 -1.00"]}], "lowest_neutral_shapes_of_the_search": [{"method": "r²SCAN+rVV10, roughly, in the small cell", "above_the_lowest_eV": 0.0, "net_spin_μB": 0, "structure": "One O lies 0.00 Å beyond the sheet's outer plane of atoms, bridging two atoms, with 1 Ga at 1.84 Å and 1 Te at 1.96 Å. Of the host's atoms, these have drawn apart: Ga–Te from 2.66 to 3.40 Å."}, {"method": "r²SCAN+rVV10, roughly, in the small cell", "above_the_lowest_eV": 1.14, "net_spin_μB": 0, "structure": "One O lies 1.57 Å beyond the sheet's outer plane of atoms, in line with a site of Te along the normal, with 1 Te at 1.83 Å."}], "the_same_neutral_atoms_as_another_defect": {"lower_by_eV": {"HSE06": 1.63, "r²SCAN+rVV10": 1.64}, "method": "HSE06", "net_spin_μB": 0, "structure": "One O lies in the sheet's middle plane, bridging two atoms, with 2 Ga at 1.77 Å. Of the host's atoms, these have drawn apart: Ga–Ga from 2.45 to 3.45 Å."}, "run_times": ["r²SCAN+rVV10 single point in our DFT code (36 atoms): 15 s on 4 vCPUs (AMD EPYC).", "r²SCAN+rVV10 rough relaxations of the search, up to eight in turn, in our DFT code, 18 runs (37 atoms): 58 to 1,810 s each on 4 vCPUs (AMD EPYC, Intel Xeon).", "relaxations with a learned potential, and not DFT (37 atoms): 6 s on one shared H100.", "relaxations with the learned potential PET-MAD, and not DFT (37 atoms): 103 s on 16 vCPUs (AMD EPYC).", "r²SCAN+rVV10 single point in our DFT code, 3 runs (144 to 145 atoms): 92 to 238 s each on 16 vCPUs (AMD EPYC, Intel Xeon).", "r²SCAN+rVV10 relaxation in our DFT code, 8 runs (145 atoms): 213 to 576 s each on 16 vCPUs (AMD EPYC, Intel Xeon).", "r²SCAN+rVV10 relaxation in our DFT code, in which at least one calculation stopped for want of memory, 5 runs (145 atoms): 100 to 461 s each on 16 vCPUs (AMD EPYC, Intel Xeon).", "r²SCAN+rVV10 relaxation in our DFT code, 5 runs (145 atoms): 24 to 30 s each on one H200.", "HSE06 single point in our DFT code (144 atoms): 22 s on one H200.", "HSE06 relaxation in our DFT code, 7 runs (145 atoms): 19 to 89 s each on one H200.", "HSE06 relaxation in our DFT code (145 atoms): 1,696 s on 16 vCPUs (AMD EPYC).", "r²SCAN+rVV10 search for a lower electronic state in our DFT code, in which at least one calculation stopped for want of memory, 2 runs (145 atoms): 162 to 466 s each on 16 vCPUs (AMD EPYC, Intel Xeon).", "r²SCAN+rVV10 search for a lower electronic state in our DFT code, 2 runs (145 atoms): 17 to 22 s each on one H200.", "HSE06 search for a lower electronic state in our DFT code, 3 runs (145 atoms): 70 to 89 s each on one H200.", "screened hybrid single point in our DFT code (144 atoms): 80 s on one H200.", "screened hybrid single point with a search for a lower electronic state in our DFT code, 2 runs (145 atoms): 107 to 243 s each on one H200.", "rev-vdW-DF2 single point in our DFT code (144 atoms): 76 s on 16 vCPUs (AMD EPYC).", "rev-vdW-DF2 relaxation with a search for a lower electronic state in our DFT code, 2 runs (145 atoms): 115 to 534 s each on 16 vCPUs (AMD EPYC).", "r²SCAN+rVV10 spin–orbit single point in our DFT code (144 atoms): 25 s on one H200.", "r²SCAN+rVV10 spin–orbit single point with a search for a lower electronic state in our DFT code (145 atoms): 20 s on one H200."]}